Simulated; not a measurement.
{"formula": "Ca3SiO5", "space_group": "R3m", "property": "point defect", "of": {"defect": "O vacancy", "site_is_one_of": [["O", "3a", 0, 0, 0.0656], ["O", "3a", 0, 0, 0.2909], ["O", "3a", 0, 0, 0.3862], ["O", "3a", 0, 0, 0.5955], ["O", "3a", 0, 0, 0.8141], ["O", "3a", 0, 0, 0.9413], ["O", "9b", 0.1256, 0.8744, 0.6833], ["O", "9b", 0.2061, 0.7939, 0.8747], ["O", "9b", 0.2084, 0.7916, 0.1393]]}, "method": {"name": "DD-RSH-CAM supercell at one k-point, with the atoms held where r²SCAN left them after a search in PBEsol, and corrected for its size", "program": "VASP 6.6.1, with our DFT code for the band gap and the permittivities, and pydefect 0.10.1 for the correction", "known_error": "Seven anion vacancies' levels were 0.2 eV from measured ones on average."}, "notes": ["In our tests on nine oxides of Zn, Cd or main-group metals, DD-RSH-CAM's gap was always wider than the measured one, by 0.7 eV on average. So this gap may be too wide, and levels may lie nearer one edge or both than is given.", "The remaining notes are on the crystal's structure and ground state.", "The gap in r²SCAN is typically 20 to 30% too narrow, by our tests."], "caution": "Some of these results are doubtful; see the notes after them.", "structure": {"cell": {"a": 7.028, "c": 25.459}, "sites": [["Ca", "9b", 0.158, 0.842, 0], ["Ca", "9b", 0.1745, 0.8255, 0.5463], ["Ca", "9b", 0.1749, 0.8251, 0.7792], ["Si", "3a", 0, 0, 0.2274], ["Si", "3a", 0, 0, 0.4492], ["Si", "3a", 0, 0, 0.6609], ["O", "3a", 0, 0, 0.0656], ["O", "3a", 0, 0, 0.2909], ["O", "3a", 0, 0, 0.3862], ["O", "3a", 0, 0, 0.5955], ["O", "3a", 0, 0, 0.8141], ["O", "3a", 0, 0, 0.9413], ["O", "9b", 0.1256, 0.8744, 0.6833], ["O", "9b", 0.2061, 0.7939, 0.8747], ["O", "9b", 0.2084, 0.7916, 0.1393]], "relaxed_in": "r²SCAN", "starting_structure": "a calculated one from the Materials Project"}, "values": {"host_band_gap_eV": 7.09, "stable_charges": [2, 1, 0], "further_charges_may_be_stable": true, "transition_levels": [{"charges": "+2/+1", "above_valence_band_eV": 4.74, "below_conduction_band_eV": 2.35}, {"charges": "+1/0", "above_valence_band_eV": 5.61, "below_conduction_band_eV": 1.48}]}, "ground_state": {"method": "r²SCAN", "program": "our DFT code", "energy_above_hull_meV_per_atom": 60, "magnetic_order": "none"}, "notes_on_the_results": {"notes": ["The perfect crystal gains by a distortion that a defect or a carrier set off in another calculation, so it is probably unstable at 0 K, and these numbers are for the undistorted form.", "Charges from +2 to 0 were calculated, in a supercell of 108 atoms whose images lie 11.7 Å apart. There, at one mean-value k-point, away from Γ, VASP relaxed eight defect structures with PBEsol, and then, with r²SCAN, the best at each charge that the defect held. A relaxation stops, often at its first step in the second functional, once it is predicted to gain under 4 meV more in the first or 8 meV in the second, and that gain is counted. One that runs out of steps may have up to 50 meV left. The size correction (after Kumagai and Oba) uses a static permittivity of 11.5 to 16.6 by axis. Of the nine sites that O has, only three were calculated.", "VASP then ran DD-RSH-CAM on three of the defect's structures and on the perfect cell, with the atoms held. Those are the states that were stable in r²SCAN or might become so, and the hybrid hasn't tested any other charge. The valence-band top is the perfect cell's highest level, moved by r²SCAN's step from its k-point to the true top, and the gap of 7.1 eV is DD-RSH-CAM's by our DFT code. DD-RSH-CAM's share of exact exchange falls from 100% at short range to 32% at long range, which is the inverse of the crystal's electronic permittivity, and is half way between at 0.3 Å.", "As the Fermi level rises through the gap, the defect's charge goes from +2 to +1, then 0. (+2/+1) lies 4.74 eV above the valence-band top and 2.35 eV below the conduction-band bottom. (+1/0) lies 5.61 eV above the valence-band top and 1.48 eV below the conduction-band bottom. No negative state was found to be stable in the gap.", "Counting from the valence-band top, the study from r²SCAN's energies, in HSE06's gap of 5.3 eV, has (+2/+1) at 3.55 eV; (+1/0) at 4.35 eV. That puts (+2/+1) 1.73 eV and (+1/0) 0.94 eV below HSE06's conduction-band bottom.", "At a charge of +2, its 6 nearest Ca (at first 2.43 to 2.49 Å away) move about 0.25 Å outwards. At a charge of +1, with one unpaired electron, its 6 nearest Ca (at first 2.43 to 2.49 Å away) move about 0.2 Å outwards. At a charge of 0, its 6 nearest Ca (at first 2.43 to 2.49 Å away) move about 0.1 Å outwards.", "It didn't settle on every site, so a lower one may have been missed. No run was made at a negative charge, since the search stops where PBEsol shows no level of the defect's own for more electrons, so such a state isn't ruled out.", "The remaining notes are on the crystal's structure and ground state.", "Another structure of this formula, one from the Materials Project in space group P-1, lies 44 meV per atom below the crystal."]}, "run_times": {"this_property": ["Our DFT code, r²SCAN DFPT permittivity and Born charges with their ground state (27 atoms, 36 k-points, further k-points of its own for the field's response): 22 s on 16 vCPUs (AMD EPYC).", "Our DFT code, RPA@r²SCAN dielectric matrix at one q-point with its ground state (27 atoms, 4 k-points, 1,515 empty bands, 150 eV screening cutoff): 51 s on 16 vCPUs (AMD EPYC).", "Our DFT code, DD-RSH-CAM single point (27 atoms, 16 k-points): 47 s on 16 vCPUs (AMD EPYC).", "Our DFT code, r²SCAN single point (27 atoms, 36 k-points): 14 s on 4 vCPUs (AMD EPYC).", "Our DFT code, HSE06 single point (27 atoms, 16 k-points): 39 s on 16 vCPUs (AMD EPYC).", "Our DFT code, r²SCAN single point with band energies (27 atoms, 4×4×4 k-mesh, bands at 4 k-points): 22 s on 4 vCPUs (AMD EPYC).", "Our DFT code, r²SCAN DFPT Γ-point phonons, permittivity and Born charges with their ground state (27 atoms, 36 k-points, further k-points of its own for the field's response): 64 s on 16 vCPUs (AMD EPYC).", "pydefect, finite-size charge corrections, 10 runs: 2 to 3 s each on 4 vCPUs (AMD EPYC), summing to 25 s.", "Its runs, timed or not, include those on the perfect crystal, and the semilocal search for the defect's structures."]}}